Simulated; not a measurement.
{"material": "amorphous Si₅₉Ge₄₁ oxide", "family": "silicate glasses and oxynitrides", "design": {"base": "Si", "second": "Ge", "second_percent": 41, "third": null, "third_percent": 0, "fourth": null, "fourth_percent": 0, "nitrogen": 0}, "nominal_atomic_percent": {"Ge": 13.67, "O": 66.67, "Si": 19.67}, "method": "One cell of this glass, which learned potentials quenched from the melt and DFT then relaxed. One cell's values scatter about the glass's. Springs kept the hot anions from pairing. So fast a quench leaves more disorder than a real glass has, and the composition may really crystallise or unmix. VASP then calculated the cells in r²SCAN+rVV10 at one k-point, without spin. A cell counts as relaxed if no force is over 0.15 eV/Å. A learned potential proposes how the ions follow a strain or a field, and directions in which it slides are pinned. That can leave one cell's modulus a fifth too high. The moduli are Voigt's averages, an upper bound. Neighbours are counted within 1.32 times the cation's usual distance to its three nearest anions, and their means are over the cations. The mean bond length averages each kind of bond's median. The formation energy is from the elements' crystals and molecules, whose runs had their own cutoff and k-meshes, with no correction. The electrons' responses are plain r²SCAN's. The spectrum is of independent electrons on a finer mesh, with the empty bands raised by HSE06's shift. Tauc's line is fitted where α is 30,000 to 200,000 per cm, and no gap is given where it ends well below the cells' lowest transitions. The index is at 633 nm, from ε∞ in a finite field, with that spectrum's dispersion.", "check_against_measurements": {"summary": "Against measurements on dense films and bulk glasses of oxides and oxynitrides, this method's mean error, and its root-mean-square error in a change, were: density 1% low and 5% (45 cases); Young's modulus 18% low and 21% (29 cases); index 1% high and 3% (34 cases); dielectric constant κ 3% low and 37% (76 cases); Tauc gap 13% low and 23% (31 cases, and 1 with no value). Over amorphous materials of all sorts, they were 1% high and 2% for 50 bond lengths, and 1% high and 13% for 53 coordination numbers. No formation energy or thermal conductivity was compared.", "properties": {"density": {"bar": "met", "least_change_taken_as_resolved": "12%"}, "Young's modulus": {"bar": "missed, with an error in a change of 21% (23% among films), against a bar of 11% and 64% for predicting no change", "least_change_taken_as_resolved": "26%"}, "refractive index": {"bar": "missed, with an error in a change of 4.1% among films, against a bar of 3.5% and 19% for predicting no change", "least_change_taken_as_resolved": "7%"}, "dielectric constant κ": {"bar": "missed, with an error in a change of 37% (45% among films), against a bar of 15% and 90% for predicting no change", "least_change_taken_as_resolved": "57%"}, "Tauc gap": {"bar": "missed, with an error in a change of 23%, against a bar of 9% and 39% for predicting no change", "least_change_taken_as_resolved": "26%"}, "mean bond length": {"bar": "missed, with an error in a change of 2.7% among films, against a bar of 2% and 22% for predicting no change", "least_change_taken_as_resolved": "4%"}, "mean coordination number": {"bar": "missed, with an error in a change of 13% (15% among films), against a bar of 10% and 69% for predicting no change", "least_change_taken_as_resolved": "17%"}}}, "atoms_in_the_cell": {"Ge": 14, "O": 68, "Si": 20}, "density_g_per_cm3": 2.827, "youngs_modulus_gpa": 60.422, "mean_coordination": 4.029, "mean_bond_length_angstrom": 1.675, "formation_energy_ev_per_atom": -2.44, "static_dielectric_constant": 4.541, "refractive_index": 1.533, "tauc_gap_ev": 5.004, "bulk_modulus_gpa": 36.654, "shear_modulus_gpa": 24.657, "electronic_dielectric_constant": 2.315, "hse06_gap_between_levels_at_gamma_ev": 4.657, "failures": [], "structure_from_the_learned_potential": {"cubic_cell_side_angstrom": 11.622, "positions_angstrom": {"Ge": [[1.009, 4.765, 9.547], [6.735, 3.368, 5.937], [1.665, 10.667, 8.729], [9.241, 0.751, 1.069], [5.61, 6.987, 3.974], [0.398, 11.085, 0.123], [6.512, 8.351, 6.578], [1.171, 8.661, 1.993], [11.338, 8.898, 7.075], [1.901, 10.644, 4.201], [9.562, 4.421, 5.671], [4.397, 5.273, 6.61], [0.535, 1.714, 8.094], [1.195, 4.403, 6.422]], "O": [[6.815, 6.18, 3.008], [7.688, 0.137, 0.594], [8.047, 8.158, 9.636], [5.166, 3.7, 6.672], [0.517, 9.41, 0.59], [4.432, 3.3, 11.27], [0.736, 6.388, 9.093], [11.146, 4.982, 6.308], [2.636, 5.33, 6.871], [9.397, 9.79, 3.616], [11.137, 4.279, 10.188], [4.719, 5.773, 10.355], [6.826, 3.871, 4.267], [1.931, 0.728, 3.883], [9.044, 4.966, 11.403], [10.304, 11.398, 0.099], [0.849, 0.571, 1.413], [6.751, 1.633, 5.922], [0.213, 10.381, 4.474], [0.251, 10.509, 7.541], [8.897, 3.356, 9.309], [10.529, 8.482, 5.583], [9.416, 2.433, 0.613], [7.257, 11.16, 4.432], [9.303, 5.923, 8.92], [4.296, 7.317, 2.864], [10.151, 8.278, 8.179], [9.017, 5.451, 4.382], [6.908, 9.622, 7.751], [5.479, 8.195, 9.556], [4.794, 5.911, 5.068], [9.718, 2.795, 5.033], [1.293, 11.455, 10.327], [5.262, 6.185, 7.823], [1.702, 3.517, 5.047], [10.866, 1.581, 9.253], [1.356, 9.014, 9.459], [1.522, 2.912, 2.526], [2.331, 4.533, 10.591], [2.332, 9.721, 2.774], [2.862, 10.088, 5.498], [7.807, 7.238, 7.135], [5.098, 0.898, 3.929], [6.659, 10.409, 10.236], [5.156, 11.158, 6.16], [3.912, 3.185, 3.53], [8.11, 4.207, 6.7], [9.648, 0.167, 5.287], [4.738, 8.594, 6.647], [2.425, 5.369, 3.319], [8.341, 4.23, 2.174], [5.851, 1.222, 10.796], [9.176, 0.663, 2.801], [3.151, 7.212, 8.883], [9.092, 1.599, 7.364], [11.485, 8.179, 3.068], [5.729, 2.243, 1.738], [8.288, 0.824, 9.721], [2.029, 7.242, 1.495], [3.753, 5.35, 1.101], [1.104, 3.57, 8.086], [1.961, 0.816, 8.167], [7.04, 3.443, 11.576], [6.581, 8.189, 4.819], [11.546, 1.744, 6.464], [3.305, 10.279, 8.069], [1.19, 7.918, 7.099], [3.416, 1.205, 1.849]], "Si": [[7.134, 0.239, 10.703], [6.055, 0.399, 5.129], [6.785, 9.123, 9.314], [3.154, 6.34, 2.223], [1.879, 1.324, 2.358], [2.399, 3.777, 3.592], [8.818, 11.257, 3.998], [4.567, 1.883, 2.783], [8.832, 7.399, 8.43], [5.743, 2.518, 0.136], [4.017, 10.076, 6.634], [9.991, 1.535, 6.025], [1.651, 7.669, 8.646], [7.75, 4.942, 3.466], [3.809, 4.77, 11.225], [8.454, 3.745, 0.663], [10.8, 9.175, 4.153], [9.267, 1.83, 8.947], [4.668, 6.874, 9.177], [9.583, 4.692, 9.91]]}}, "structure_relaxed_by_dft": {"cubic_cell_side_angstrom": 11.613, "positions_angstrom": {"Ge": [[1.011, 4.765, 9.539], [6.724, 3.363, 5.941], [1.68, 10.662, 8.72], [9.25, 0.765, 1.064], [5.604, 6.989, 3.962], [0.395, 11.076, 0.115], [6.508, 8.335, 6.576], [1.163, 8.651, 1.991], [11.327, 8.908, 7.069], [1.893, 10.64, 4.202], [9.545, 4.42, 5.672], [4.392, 5.274, 6.607], [0.543, 1.706, 8.088], [1.188, 4.402, 6.424]], "O": [[6.801, 6.169, 2.998], [7.684, 0.162, 0.605], [8.039, 8.137, 9.63], [5.152, 3.695, 6.673], [0.499, 9.399, 0.588], [4.432, 3.3, 11.265], [0.73, 6.379, 9.054], [11.124, 4.973, 6.33], [2.631, 5.334, 6.871], [9.389, 9.783, 3.604], [11.132, 4.277, 10.185], [4.715, 5.772, 10.351], [6.821, 3.858, 4.266], [1.905, 0.734, 3.885], [9.033, 4.974, 11.387], [10.289, 11.391, 0.079], [0.829, 0.571, 1.414], [6.743, 1.625, 5.932], [0.208, 10.359, 4.482], [0.251, 10.519, 7.54], [8.9, 3.351, 9.295], [10.502, 8.472, 5.587], [9.436, 2.444, 0.603], [7.258, 11.165, 4.418], [9.315, 5.914, 8.897], [4.278, 7.325, 2.868], [10.148, 8.294, 8.19], [9.001, 5.453, 4.381], [6.904, 9.612, 7.749], [5.471, 8.194, 9.55], [4.807, 5.902, 5.064], [9.704, 2.795, 5.022], [1.312, 11.444, 10.322], [5.269, 6.188, 7.817], [1.702, 3.516, 5.048], [10.866, 1.568, 9.254], [1.355, 9.005, 9.44], [1.51, 2.92, 2.52], [2.328, 4.543, 10.594], [2.32, 9.722, 2.767], [2.857, 10.077, 5.496], [7.817, 7.234, 7.123], [5.087, 0.898, 3.936], [6.674, 10.394, 10.242], [5.166, 11.124, 6.149], [3.904, 3.188, 3.523], [8.098, 4.204, 6.709], [9.649, 0.164, 5.281], [4.729, 8.57, 6.641], [2.418, 5.375, 3.328], [8.335, 4.217, 2.174], [5.84, 1.213, 10.787], [9.192, 0.671, 2.796], [3.146, 7.197, 8.865], [9.096, 1.589, 7.36], [11.473, 8.161, 3.07], [5.723, 2.234, 1.738], [8.285, 0.823, 9.723], [2.023, 7.234, 1.487], [3.754, 5.343, 1.114], [1.112, 3.56, 8.087], [1.981, 0.818, 8.15], [7.047, 3.423, 11.564], [6.574, 8.194, 4.811], [11.543, 1.764, 6.457], [3.322, 10.269, 8.069], [1.192, 7.922, 7.07], [3.401, 1.199, 1.858]], "Si": [[7.13, 0.239, 10.702], [6.053, 0.394, 5.128], [6.783, 9.111, 9.313], [3.146, 6.339, 2.226], [1.86, 1.328, 2.359], [2.39, 3.781, 3.59], [8.819, 11.253, 3.99], [4.559, 1.879, 2.786], [8.839, 7.392, 8.423], [5.74, 2.511, 0.136], [4.018, 10.057, 6.626], [9.989, 1.536, 6.015], [1.65, 7.663, 8.618], [7.739, 4.935, 3.461], [3.809, 4.77, 11.226], [8.458, 3.748, 0.659], [10.782, 9.156, 4.152], [9.267, 1.822, 8.943], [4.664, 6.87, 9.172], [9.579, 4.69, 9.898]]}}, "run_times": ["melt and quench on the learned potential PET-MAD-S 1.6 (with VASP's single points, to correct its pressure), 6 runs (99 to 102 atoms): 6,963 to 11,593 s each on 4 vCPUs (AMD EPYC).", "r²SCAN+rVV10 relaxation in VASP, 6 runs (99 to 102 atoms): 659 to 1,186 s each on 16 vCPUs (AMD EPYC, Intel Xeon).", "r²SCAN response to a field in VASP, 4 runs (102 atoms): 1,620 to 4,015 s each on 16 vCPUs (AMD EPYC, Intel Xeon).", "r²SCAN response to a field in VASP (again, by damped steps, as the Born charges had missed their sum rule), 3 runs (102 atoms): 2,499 to 10,231 s each on 16 vCPUs (AMD EPYC).", "r²SCAN+rVV10 force constants in VASP, 4 runs (102 atoms): 1,161 to 5,220 s each on 16 vCPUs (AMD EPYC).", "r²SCAN+rVV10 elastic constants in VASP, 6 runs (99 to 102 atoms): 2,030 to 4,951 s each on 16 vCPUs (AMD EPYC).", "HSE06 levels in VASP, 4 runs (102 atoms): 236 to 367 s each on 16 vCPUs (AMD EPYC, Intel Xeon).", "r²SCAN optical spectrum in VASP, 4 runs (102 atoms): 607 to 1,151 s each on 16 vCPUs (AMD EPYC, Intel Xeon)."]}